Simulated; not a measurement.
{"formula": "Ce2OCl3", "space_group": "C2/m", "property": "band gap", "method": {"name": "HSE06, without phonons or spin–orbit coupling", "program": "dft", "known_error": "We have no test on such magnets, and in our tests on 44 magnetic insulators of 3d metals HSE06 missed the measured gap by 0.7 eV on average."}, "notes": ["Coordinates of k are in the reciprocal axes of the conventional cell.", "The remaining notes are on the crystal's structure and ground state.", "r²SCAN+U can choose the wrong magnetic order, or give one to a crystal that really has none."], "values": {"band_gap_eV": 1.66, "gap_type": "indirect", "valence_top_at": "zone-boundary point k = (0.5, 0.5, 0)", "conduction_bottom_at": "zone-boundary point k = (0, 0, 0.5)", "least_direct_gap_eV": 1.79, "least_direct_gap_at": "zone-boundary point k = (0, 0, 0.5)", "sizes_of_the_largest_moments_within_atomic_spheres_μB": {"Ce": 0.97}}, "structure": {"cell": {"a": 15.81, "b": 4.109, "c": 10.516, "beta": 117.33}, "sites": [["Ce", "4i", 0.0901, 0, 0.4487], ["Ce", "4i", 0.3678, 0, 0.2093], ["O", "4i", 0.0796, 0, 0.6666], ["Cl", "4i", 0.1622, 0, 0.0107], ["Cl", "4i", 0.2675, 0, 0.3823], ["Cl", "4i", 0.4472, 0, 0.7692]], "relaxed_in": "r²SCAN+U (U = 1 eV on Ce)", "starting_structure": "a calculated one from the Alexandria database"}, "ground_state": {"method": "r²SCAN+U", "program": "dft", "energy_above_hull_meV_per_atom": 2, "band_gap_eV": 0.8, "magnetic_order": "antiferromagnetic"}, "run_times": {"this_property": ["HSE06 single point with band energies (12 atoms, 24 k-points, bands at 2 k-points, spin-polarised): 13 min on 16 vCPUs (AMD EPYC)."]}}